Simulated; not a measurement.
{"film": "amorphous In–Sn oxide (In:Sn = 1:1)", "defect": "one added H", "series": "Added H atoms in amorphous In–Sn oxide (In:Sn = 1:1), from site to site", "method": "Plane-wave PAW DFT in our DFT code, at the one k-point (¼, ¼, ¼) and at the film's own fixed lattice. r²SCAN found the structures, with the middle of a smooth cutoff at 330 eV in the searches and then at 540 eV. HSE06, DD-PBE0 and HISS are single points at those structures, at 510 eV. DD-PBE0 has 1/ε∞ = 0.252 of exact exchange, by the film's calculated ε∞, and HISS is a double range-separated hybrid. An even number of electrons was relaxed without spin, and then tested for a lower magnetic state in r²SCAN, but in the hybrids only at saddles with a narrow gap. \"HSE06, relaxed\" is no single point, but has each structure converged again in HSE06. At each charge DFT relaxed starting structures about the site, and for a full shell that stayed there a learned potential proposed more. The lowest form at the site was taken, which needn't be the lowest in the cell. Where hops were searched, it then settled, step by step, into any lower minimum that it reaches with its electrons kept, either over less than 0.2 eV or, if that minimum is no hop away, by a way no higher than its lowest hop. Values are for the settled form unless they say otherwise. H was searched throughout one sphere, of radius 3.5 Å about an O, so its forms lie at different places. At +1 it's a hydroxyl. At −1 it was searched as H⁻ on metal, and separately as a hydroxyl beside two electrons that metals trap within 4.2 Å of the H, and a level takes the lower of those in each method unless it says otherwise. That second search mostly began by drawing two metals together as the O between them made way, or by making room for a lone pair on any Sn, Sb or Ge. It had no learned potential, hops or settling, so how fast its form arises is unknown, and charge 0 wasn't started from it. A formation energy has the Fermi level at the conduction edge, counts O from ½O₂ and H from ½H₂ at rest, and has Kumagai and Oba's correction for a charge's images. A level (q/q′) is the Fermi level at which those charges tie. Levels are counted from the same method's conduction edge in the perfect cell, with its atoms at rest, so a negative one is in the gap and a positive one in the band. That edge is at Γ, from a 2×2×2 mesh. Electrons that spread over more than a quarter of the atoms are the band's, and give no value. Atoms' shares and charges, lengths and harmonic wavenumbers are r²SCAN's. A free energy adds the ideal gas and three modes for each atom that comes or goes, and no other change in the film's vibrations or edges. To see whether the glass itself had relaxed, each full shell's form was undone, with any missing O put back in the best of up to 25 holes. A form one hop away wasn't, and may include such a gain. It's the end of one of the lowest few hops, and others may end lower. A metal counts as bonded to O and to H within 2.65 and 2.45 Å for In and 2.6 and 2.35 Å for Sn. A bond to O is broken or made if it passes that by 0.15 Å on both sides. Coordinates are in Å from the O, the vacant site, the H or the middle of two H.", "film's_making": "The film is modelled by 6 cubic and periodic cells of 154 atoms, with no surface and no hydrogen of their own. They're fully oxidised (In at +3, Sn at +4), so no cation dopes them, and they have no carriers. A learned potential cooled each from a melt, at 30 K/ps from 1,900 to 700 K, at no pressure. Its cations began mixed at random, and cells so small can't show whether they would separate. 1 more of this film's cells was dropped for beginning to crystallise. r²SCAN relaxed the cells to zero pressure, though a cube keeps a shear stress, mostly of 1 to 2 GPa, and aged them: it put a vacancy (neutral, and +2) or a proton at each O, or a hydride beside each metal atom, relaxed, undid that and relaxed again, and kept forms that were over 0.04 eV lower with no O–O or metal–metal bond. A wider search can still find lower ones. A sputtered or ALD film isn't made so, and its structure may differ.", "known_errors": "A random sample of defects was repeated, across some tens of amorphous oxides of In or Sn with various other cations. At the same structures, 34 r²SCAN levels differed in VASP by 0.03 eV, and 70 formation energies by 0.05 (root mean squares; 2 and 4% of the gap). From each method's conduction edge, 136 levels lay on average 0.53 eV higher in r²SCAN than in the RPA with G₀W₀'s edge, and 0.38 higher in HSE06 (20 and 14% of G₀W₀'s gap). DD-PBE0's and HISS's differed from the RPA's by 2 and 4% of it (root mean squares), though their gaps are 19 and 23% wider. None of those was a one-electron level, or that of a hydroxyl's own search. At 16 sites in ten oxides with other cations than In, Ga and Zn, about 50% more starts were added to r²SCAN's search for a hydroxyl at −1. Fourteen kept their energy within 0.05 eV. One came out 0.09 eV higher, and one 0.74 lower, which lowers its level by about a third of r²SCAN's gap. The following tests are of the same methods in amorphous In–Ga–Zn oxides. At 34 sites r²SCAN's search was repeated with twice the effort and another seed. Of their 60 forms, 49 kept their energy within 0.05 eV. Seven came out lower, by up to 0.4 eV (about 30% of r²SCAN's gap), and four higher, by up to 0.75. Forms in five compositions were relaxed again in cells eight times as large, in r²SCAN at the lower cutoff and with no new search. Some bare vacancies then gave their electrons to the band, and fell by 0.4 to 1.5 eV (30% of r²SCAN's gap or more), so the small cell can hold forms that a film wouldn't. They were all three neutral ones whose filled level lay within 0.3 eV of the conduction edge, three of 13 from there to 0.7, and seven of nine at +1 within 0.6, but none of 13 deeper forms. With electrons kept at the defect, 39 levels moved by 0.05 eV (root mean square; 4% of that gap), and 81 formation energies by 0.06, but 20 others, in which more than five atoms move over 0.5 Å, by 0.18 (15%). Those tests were made before the hydroxyl was searched at −1. With about twice the starts its energy stayed within 0.05 eV at 17 of 24 sites, fell at six, by up to 0.3 eV (about 25% of r²SCAN's gap), and rose at one, by 0.4. A site then also starts from the whole cell's other minima, which lowered about one in eight, by a median of 0.3 eV and up to 1.2. Others may be missed by as much. In cells eight times as large, 20 forms with two electrons trapped beside one H were relaxed again too. Five of the nine whose filled level lay over r²SCAN's conduction edge or within 0.3 eV of it gave them to the band, but none of 11 deeper ones. With their electrons kept, their levels moved by 0.05 eV (root mean square; 3% of r²SCAN's gap). With the hydroxyl, 13 r²SCAN levels differed in VASP by 0.02 eV (2% of the gap), and 11 lay on average 0.57 eV over the RPA's, HSE06's 0.36 over, DD-PBE0's 0.04 under and HISS's 0.06 over (19, 12, 1 and 2% of G₀W₀'s gap). The correction for images puts its whole charge at the H, which by a model of two point charges lowers its level by about 0.02 eV.", "lab_check": "Nothing that this method gives for defects in this film has been checked against measurements. Against six measured amorphous oxides with Sn or Mg, HSE06's gaps were on average 31% too narrow, and HISS's and DD-PBE0's 12 and 15% off (root mean squares). What follows is of the same method in oxides of In, Ga and Zn alone. We found no measured thermodynamic level or formation energy of this defect in an amorphous film, so those and their trends with composition are unchecked. r²SCAN and HSE06 make H a shallow donor in crystalline ZnO, In₂O₃ and β-Ga₂O₃, as H or muonium is observed to be, while DD-PBE0 and HISS put its (+1/−1) level 0.3 eV under β-Ga₂O₃'s conduction edge. In dense amorphous InGaZnO₄ each method makes the lowest H⁺ stabler than the lowest H⁻ up to the conduction edge, in all eight cells, and in HSE06 no neutral atom was stable at any of 58 sites, as measured carriers and muons imply. A hydroxyl beside two trapped electrons, which was searched after that check, is stabler than the cell's lowest H⁺ at the edge in one of them in DD-PBE0 and HISS, and in none in r²SCAN or HSE06. With no bar set, H⁻'s filled level there (at the 50 or so sites where it stood out from the valence band) was on average 27% shallower in HSE06 than a measured state that grows with H but may be OH's, and 3 to 6% deeper in HISS and DD-PBE0. Five of hydrogen's harmonic wavenumbers in crystalline ZnO and In₂O₃ were 5.3% from measured ones in r²SCAN (root mean square, with the stretches' anharmonicity taken out), which just misses our bar of 5%. HSE06's gap of amorphous InGaZnO₄ is 21% under measured ones, and DD-PBE0's and HISS's are 8 to 9% over.", "cell": {"atoms": "In28 Sn28 O98", "side_Å": 12.58, "film's_density_g/cm³": 6.7}, "site": "cell 4, site 102, an O that was chosen at random, apart from its cell's others", "cell's_gap_eV": {"r²SCAN": 1.22, "HSE06": 2.2, "DD-PBE0": 2.91, "HISS": 3.18, "HSE06, relaxed": 2.26}, "calculated_static_permittivity_in_the_correction": 15.3, "charges": [{"charge": "+1", "starting_structures": "58, of which 16 went to another place or bonding", "hydrogen_is": "a hydroxyl", "hydrogen": [{"nearest_O_Å": 0.968, "next_O_Å": 2.36, "between_those_O_Å": 2.61, "nearest_O's_metals": "Sn at 2.18 Å (6 O), In at 2.21 Å (6 O), In at 2.61 Å (6 O)", "Bader_charge_e": 0.58}], "from_the_chosen_site_Å": 1.14, "film's_change": {"furthest_move": "O by 0.52 Å", "move_over_0.5_Å": "1 O", "bonds_broken": "1 In–O", "bonds_made": "1 Sn–O"}, "atoms_within_3.5_Å_xyz": "H 0.00 0.00 0.00; O -0.33 0.72 0.56; O 1.16 -1.05 1.77; Sn 1.30 0.96 1.99; In -2.47 0.86 0.01; O -1.53 1.84 -1.70; O 1.32 2.18 -1.59; O -2.44 -1.35 1.15; In -0.76 -2.14 2.11; In -0.27 3.08 -0.55; O 1.59 -2.77 -0.79; O 0.70 3.08 1.31; O 3.02 1.25 1.09; O -3.13 -0.69 -1.27; In 2.74 -1.95 0.80; O -0.89 -1.81 -2.83", "H's_wavenumbers_cm⁻¹": [3719, 1023, 501], "formation_energy_eV": {"r²SCAN": -1.25, "HSE06": -1.09, "DD-PBE0": -0.78, "HISS": -0.67, "HSE06, relaxed": -1.03}, "of_which_the_images'_correction_in_r²SCAN_eV": 0.11, "to_add_for_a_free_energy_eV": {"for its H, against 0.05 bar of H₂": {"100 °C": 0.44}}}, {"charge": "0", "searched_without": "any start from the hydroxyl beside trapped electrons, which with one electron may be a form too, and the lowest", "starting_structures": "3, of which 3 gave electrons to the conduction band", "no_form": "r²SCAN found none here, and the hybrids weren't tried."}, {"charge": "−1", "searched_as": "H⁻ on metal", "starting_structures": "45, of which 2 went to another place or bonding and 16 gave electrons to the conduction band", "hydrogen_is": "H on metal", "hydrogen": [{"nearest_O_Å": 2.447, "its_metals": "Sn at 1.83 Å (5 O), In at 2.17 Å (5 O)", "Bader_charge_e": -0.46}], "from_the_chosen_site_Å": 2.0, "film's_change": {"furthest_move": "O by 0.87 Å", "move_over_0.5_Å": "1 O", "bonds_broken": "1 In–O", "bonds_made": "1 In–O"}, "atoms_within_3.5_Å_xyz": "H 0.00 0.00 0.00; Sn -0.05 0.33 1.80; In 1.90 0.80 -0.71; O 0.25 1.89 -1.53; O 1.95 0.58 1.46; O 0.04 -1.71 2.04; O -2.10 0.30 1.66; O 2.35 -1.34 -0.69; O -0.38 2.49 1.33; In -1.41 2.69 -0.45; In 1.63 -2.51 1.03; O 0.54 -0.67 -3.07; O -2.57 1.25 -1.50; In -0.81 1.16 -3.14; O 0.53 -3.39 -0.57", "H's_wavenumbers_cm⁻¹": [1486, 930, 758], "highest_filled_Kohn–Sham_level_with_over_8%_on_H,_where_near_or_over_the_valence_edge_eV": {"r²SCAN": -0.73, "HSE06": -1.53, "DD-PBE0": -2.23, "HISS": -2.35, "HSE06, relaxed": -1.61}, "formation_energy_eV": {"r²SCAN": 1.72, "HSE06": 1.58, "DD-PBE0": 1.26, "HISS": 1.11, "HSE06, relaxed": 1.54}, "of_which_the_images'_correction_in_r²SCAN_eV": 0.09, "to_add_for_a_free_energy_eV": {"for its H, against 0.05 bar of H₂": {"100 °C": 0.31, "250 °C": 0.44}}}, {"charge": "−1", "searched_as": "a hydroxyl beside two trapped electrons", "starting_structures": "107, of which 72 gave electrons to the conduction band, 5 went to another place or bonding and 3 trapped their charge elsewhere in the film", "hydrogen_is": "a hydroxyl", "hydrogen": [{"nearest_O_Å": 0.976, "next_O_Å": 2.05, "between_those_O_Å": 2.97, "nearest_O's_metals": "Sn at 2.11 Å (6 O), Sn at 2.25 Å (3 O)", "Bader_charge_e": 0.6}], "trapped_electrons": {"of_the_highest_filled_level": "Sn with 3 O has 32% (and gains 0.95 e)"}, "from_the_chosen_site_Å": 2.12, "film's_change": {"furthest_move": "O by 1.33 Å", "move_over_0.5_Å": "11 O, 4 In and 5 Sn", "bonds_broken": "5 In–O and 6 Sn–O", "bonds_made": "5 In–O and 5 Sn–O"}, "atoms_within_3.5_Å_xyz": "H 0.00 0.00 0.00; O -0.27 -0.46 -0.82; O 0.04 1.51 1.39; Sn -1.79 0.58 -1.84; O -0.92 2.43 -1.12; O -1.92 -0.78 1.95; O -2.87 0.35 -0.17; O 1.66 -0.40 2.42; In -2.05 1.39 1.73; Sn -0.29 -2.56 -1.63; O 2.24 -2.20 -0.14; In -0.28 -1.57 2.76; O -0.37 0.83 -3.28; Sn 1.62 1.59 2.62", "H's_wavenumbers_cm⁻¹": [3540, 891, 522], "trapped_electrons'_Kohn–Sham_level_eV": {"r²SCAN": 0.04, "HSE06": -0.46, "DD-PBE0": -1.12, "HISS": -0.95, "HSE06, relaxed": -0.62}, "formation_energy_eV": {"r²SCAN": 0.52, "HSE06": 0.5, "DD-PBE0": 0.19, "HISS": 0.44, "HSE06, relaxed": 0.47}, "of_which_the_images'_correction_in_r²SCAN_eV": 0.11, "relaxed_at_+1,_in_r²SCAN_at_the_lower_cutoff": {"over_the_form_given_at_+1_eV": 0.32, "film's_furthest_atom_from_its_first_place_Å": 1.07}}], "level_(+1/−1)_from_the_conduction_edge_eV": {"r²SCAN": 0.88, "HSE06": 0.79, "DD-PBE0": 0.49, "HISS": 0.56, "HSE06, relaxed": 0.75}, "that_level_with_each_form_at_−1_eV": {"searched as H⁻ on metal": {"r²SCAN": 1.49, "HSE06": 1.34, "DD-PBE0": 1.02, "HISS": 0.89, "HSE06, relaxed": 1.29}, "searched as a hydroxyl beside two trapped electrons": {"r²SCAN": 0.88, "HSE06": 0.79, "DD-PBE0": 0.49, "HISS": 0.56, "HSE06, relaxed": 0.75}}, "stable_charge_at_the_conduction_edge,_before_any_hop": {"r²SCAN": "+1", "HSE06": "+1", "DD-PBE0": "+1", "HISS": "+1", "HSE06, relaxed": "+1"}, "those_methods_agree_on_it": true, "notes": ["In the second form at −1, in r²SCAN, the highest filled level lies over the conduction edge or within 0.3 eV of it, so in a larger cell the band may take its electrons.", "In the second form at −1, the film doesn't go back once the defect is undone, but in r²SCAN stays 0.13 eV over where it began."], "note_on_the_runs": "A run of rough relaxations has up to four, with the time of all and the steps of the longest.", "run_times": ["rough r²SCAN relaxations of a search, in our DFT code, 63 runs (154 to 155 atoms): 59 to 2,421 s each on 4 vCPUs (AMD EPYC, AMD EPYC 9755, Intel Xeon).", "relaxations with a learned potential, and not DFT, 2 runs (155 atoms): 9 s each on one shared H100.", "r²SCAN relaxation and single point, in our DFT code, 7 runs (154 to 155 atoms): 172 to 392 s each on 8 vCPUs (AMD EPYC 9755, Intel Xeon).", "single points in HSE06, DD-PBE0, HISS, with the search for lower states, in our DFT code, 4 runs (154 to 155 atoms): 35 to 42 s each on one H100.", "HSE06 relaxation and single point, in our DFT code, 4 runs (154 to 155 atoms): 20 to 23 s each on one H100.", "r²SCAN force constants by finite differences, in our DFT code, 3 runs (155 atoms): 191 to 449 s each on 8 vCPUs (AMD EPYC, AMD EPYC 9755).", "the molecule H₂ in each method, in our DFT code (2 atoms): 55 s on one H200.", "single points in r²SCAN, HSE06, DD-PBE0, HISS, with the search for lower states, in our DFT code (154 atoms): 101 s on one H100.", "single points in HSE06, with the search for lower states, in our DFT code (154 atoms): 33 s on one H100."]}